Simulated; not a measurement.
{"formula": "Y2CrS4", "space_group": "Pca2_1", "property": "surface energy and band edges", "of": {"face": "(0 0 1)", "terminations": ["S, with S at 0.10 Å and Y at 0.69 Å beneath it as cut", "S, with Y2S at 0.37 Å beneath it as cut"]}, "method": {"name": "r²SCAN on a slab", "program": "dft"}, "notes": ["The cut breaks 10.5 Y–S (2.69 to 2.92 Å) and 2.1 Cr–S (2.48 Å) bonds per nm², for the two new faces together.", "The slab's two sides differ, so its energy and stress are their means, and any pair of numbers is in the order of the terminations.", "The slab is bare and stoichiometric. A learned potential (PET-OMat) chose its cut.", "The remaining notes are on the crystal's structure and ground state.", "r²SCAN can choose the wrong magnetic order, or give one to a crystal that really has none.", "r²SCAN puts the magnetic metals Cr, Fe and Co too low in energy beside many of their compounds, so this crystal's energy above the hull may be too high."], "caution": "Some of these results are doubtful; see the notes after them.", "values": {"mean_surface_energy_J_per_m2": null, "ionisation_energy_eV": null, "electron_affinity_eV": null}, "structure": {"cell": {"a": 12.625, "b": 7.542, "c": 12.552}, "sites": [["Y", "4a", 0.1083, 0.112, 0], ["Y", "4a", 0.1277, 0.6136, 0.3606], ["Y", "4a", 0.1359, 0.3628, 0.6917], ["Y", "4a", 0.135, 0.863, 0.6953], ["Cr", "4a", 0.1113, 0.6124, 0.9922], ["Cr", "4a", 0.127, 0.1148, 0.3643], ["S", "4a", 0.0083, 0.1145, 0.8078], ["S", "4a", 0.0265, 0.6129, 0.5548], ["S", "4a", 0.0288, 0.6155, 0.8173], ["S", "4a", 0.0524, 0.1149, 0.5466], ["S", "4a", 0.2086, 0.1115, 0.189], ["S", "4a", 0.2108, 0.6137, 0.1623], ["S", "4a", 0.2251, 0.8505, 0.9157], ["S", "4a", 0.2408, 0.3476, 0.9084]], "relaxed_in": "r²SCAN", "starting_structure": "a calculated one from the Materials Project", "slab": {"atoms": 112, "thickness_A": 25.1, "surface_cell": {"a": 7.54, "b": 12.63, "gamma": 90.0}}}, "ground_state": {"method": "r²SCAN", "program": "dft", "energy_above_hull_meV_per_atom": 28, "magnetic_order": "antiferromagnetic"}, "notes_on_the_results": {"notes": ["As cut, the slab seems to have an electric field inside, from a polar cut or from charge that passes between its sides, and it wasn't relaxed. Another termination of this face needn't have one. Such a field tilts a slab's levels, and makes its energy depend on its thickness. So its figures are unreliable, and none is given as a value.", "The remaining notes are on the crystal's structure and ground state.", "Without a U, the gap in r²SCAN of a compound with moments on an open d shell can be several times too narrow."], "on_the_method": {"known_error": "None applies, since it gives no value."}}, "run_times": {"this_property": ["The learned potential PET-OMat, first guess at the structure, which DFT may not use (56 atoms): 10 s on 4 vCPUs (AMD EPYC).", "The learned potential PET-OMat, screening and relaxations of candidate slabs, 7 runs: from 9 s (at most 96 atoms) to 11 min (at most 200 atoms, 11 faces) on 16 vCPUs (AMD EPYC), summing to 20 min.", "r²SCAN relaxation in a fixed cell, 5 runs (spin-polarised, cell with vacuum): from 1.9 min (56 atoms, 6 k-points, 7 steps) to 7.0 min (168 atoms, 4 k-points, 6 steps) on 16 vCPUs (AMD EPYC), summing to 23 min.", "r²SCAN relaxation in a fixed cell, 2 runs (15 k-points, spin-polarised, cell with vacuum): 6.8 min (112 atoms, 5 steps) and 22 min (168 atoms, 8 steps) on 32 vCPUs (AMD EPYC).", "r²SCAN single point, 16 runs (spin-polarised): from 51 s (56 atoms, 6 k-points, cell with vacuum) to 9.5 min (168 atoms, 8 k-points, cell with vacuum) on 16 vCPUs (AMD EPYC), summing to 68 min.", "r²SCAN single point, 5 runs (spin-polarised, cell with vacuum): from 9.0 min (112 atoms, 40 k-points) to 29 min (168 atoms, 32 k-points) on 32 vCPUs, summing to 79 min.", "r²SCAN single point with band energies, 4 runs (spin-polarised): from 43 s (56 atoms, 12 k-points, bands at 1 k-point) to 18 min (168 atoms, 9 k-points, bands at 12 k-points, cell with vacuum) on 16 vCPUs (AMD EPYC), summing to 26 min.", "HSE06 single point with band energies (56 atoms, 4 k-points, bands at 1 k-point, spin-polarised): 93 s on 32 vCPUs (AMD EPYC).", "HSE06 single point, 2 runs (112 atoms, spin-polarised, cell with vacuum): 18 min (4 k-points) and 32 min (6 k-points) on 32 vCPUs (Intel Xeon).", "HSE06 single point (56 atoms, 6 k-points, spin-polarised, cell with vacuum): 8.9 min on 16 vCPUs (AMD EPYC).", "Together these used 124 vCPU-hours.", "These runs were for 5 cuts of its faces together."]}}